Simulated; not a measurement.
{"formula": "Cs3YTh2Te6", "space_group": "C2/m", "property": "plasma frequency and Fermi velocity", "method": {"name": "r²SCAN+rVV10", "program": "The DFT code and BoltzTraP2 26.3.1", "known_error": "In our tests on 28 metals, its plasma frequencies missed the measured ones by 13% in the median and were mostly too high, most of all in the magnets Fe and FeSn, at 1.7 and 2.6 times the measured."}, "notes": ["BoltzTraP2 interpolated the bands from 999 irreducible k-points. The sums over the Fermi surface are at 300 K, without spin–orbit coupling. The plasma frequency is Drude's, unscreened. All electrons are taken to have one mean free path λ, which isn't calculated. Correlations that make electrons heavier are left out."], "values": {"plasma_frequency_eV": 2.3, "rms_fermi_velocity_1e5_m_per_s": 3.88, "resistivity_times_mean_free_path_1e-16_ohm_m2": 36.8, "lowest_plasma_frequency_eV": 1.22, "highest_plasma_frequency_eV": 2.68, "resistivity_times_mean_free_path_along_best_axis_1e-16_ohm_m2": 27.1, "resistivity_times_mean_free_path_along_worst_axis_1e-16_ohm_m2": 125}, "structure": {"cell": {"a": 7.788, "b": 13.479, "c": 9.366, "beta": 106.08}, "sites": [["Cs", "2a", 0, 0, 0], ["Cs", "4g", 0, 0.3311, 0], ["Y", "2d", 0, 0.5, 0.5], ["Th", "4h", 0, 0.1661, 0.5], ["Te", "4i", 0.239, 0, 0.7001], ["Te", "8j", 0.2303, 0.3358, 0.6987]], "relaxed_in": "r²SCAN+rVV10", "starting_structure": "a calculated one from the Alexandria database"}, "ground_state": {"method": "r²SCAN+rVV10", "program": "dft", "energy_above_hull_meV_per_atom": 22, "magnetic_order": "none"}, "notes_on_the_results": {"notes": ["The plasma frequency is 2.68 eV along a, 2.68 along b and 1.22 normal to the ab plane, with a root mean square of 2.30. On their own k-mesh, these sums have 0.53 states per eV and atom at the Fermi level.", "The resistivity times λ is 27.1 × 10⁻¹⁶ Ω m² along b, 27.3 along a and 125 normal to the ab plane, with a harmonic mean of 36.8."]}, "run_times": {"this_property": ["r²SCAN+rVV10 single point with band energies, 7 runs (12 atoms, 100 k-points): from 16 s (bands at 55 k-points) to 1.8 min (bands at 999 k-points) on 16 vCPUs (Intel Xeon), summing to 6.7 min.", "BoltzTraP2, band interpolation and Boltzmann transport, 4 runs (12 atoms, 5 bands): from 2 s (55 irreducible k-points) to 4 s (999 irreducible k-points) on 4 vCPUs (AMD EPYC), summing to 10 s.", "Together these used 1.8 vCPU-hours."]}}